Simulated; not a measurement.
{"property": "adsorption energy", "adsorbate": "N2H4", "adsorbate_name": "hydrazine", "adsorbate_formula": "H4N2", "surface": "a free monolayer of MoS₂", "series": ["Adsorption of N2H4 on layered materials, changing the material"], "definition": "The energy of the slab with one adsorbate, less those of the relaxed clean slab and the free adsorbate, so that a negative one means binding. It has no zero-point, thermal or spin–orbit term.", "method": "Plane-wave PAW DFT, with a dipole correction and Gaussian smearing of 0.01 eV, extrapolated to none. r²SCAN+rVV10 relaxed the slabs at a cutoff of 570 eV with a shifted 2×2 mesh. rev-vdW-DF2, RPBE-D3, HSE06-D3 and ωB97M-V are self-consistent single points on those structures, at 510 eV (570 for ωB97M-V). D3 is the dftd3 library's, with zero damping for RPBE and Becke–Johnson damping for HSE06. The free adsorbate is in a box, at Γ. The DFT code's cutoffs are the middle of a smooth edge, and its single points have its search for lower electronic states. The slab's runs have no spin, and that with the adsorbate was tested for a magnetic state.", "slab": "The sheet has the bulk crystal's lattice, and one atom is held so that it can't drift. Its cell has 32 S and 16 Mo, and one adsorbate on one side, which is 0.72 per nm².", "search": "The learned potential PET-MAD with D3 proposed poses from 80 starts and 48 further moves. DFT took a few steps in 10 trials, and went on to relax 4. The search was for the whole molecule, and didn't look for its reactions, whose products may lie much lower. Starts were put in contact, so a barrier may lie between the gas and a structure here.", "known_errors": "Against 9 measured energies of hydrocarbons, N₂ and CO on graphite or graphene, r²SCAN+rVV10 passed our check. It missed them by 0.01 eV on average (3% of their mean), and changes between like cases by 0.02 eV (7%). The other methods' errors in the energies were 6% in rev-vdW-DF2 and 6% in RPBE-D3. No other layered crystal was checked, so this case counts as unchecked. In 76 adsorptions of molecules on silicon and, less often, its oxide and nitride, mostly weak ones, the mean differences from our values corrected to CCSD(T) were 8% (0.05 eV) for r²SCAN+rVV10, 10% for rev-vdW-DF2, 12% for ωB97M-V, 15% for RPBE-D3 and 17% for HSE06-D3. In 70 random cases, two searches that were at least as thorough as this one differed by over 0.05 eV in five (by up to 1.2 eV, or about 50%), and in a sixth only one of them found a minimum with the molecule whole. So a lower structure is missed in a few per cent or more. In 25 cases, 1.3 to 2 times the area moved the energy by 0.02 eV on average (1%), and 0.19 at most. In 27 cases on nine crystalline faces, a slab half as thick again moved it by 0.01 eV on average (1%) and 0.08 at most, but on rutile TiO₂(110) the thickness moved it by up to 0.3 eV (12%).", "adsorption_energy_eV": {"r²SCAN+rVV10": -0.28, "rev-vdW-DF2": -0.26, "RPBE-D3": -0.26, "HSE06-D3": -0.31, "ωB97M-V": -0.28}, "agreement": "The 5 functionals agree on the sign. They span 0.05 eV, or 18% of r²SCAN+rVV10's value.", "in_r²SCAN+rVV10": {"geometry": {"about": "A bond here is a distance within 0.4 Å of the sum of two covalent radii, or 0.3 Å with H.", "binding": "No atom of it is within bonding distance of the surface, and it has no ordinary hydrogen bond.", "pair_that_comes_nearest_to_a_bond_ang": {"adsorbate N to surface S": 3.22}, "height_of_its_lowest_N_over_the_outermost_S_ang": 2.67, "its_most_changed_bonds_free_and_adsorbed_ang": {"N–N": [[1.434, 1.43]], "N–H": [[1.011, 1.014], [1.015, 1.016], [1.011, 1.012], [1.015, 1.015]]}, "largest_move_in_the_slab_but_for_H_ang": {"S": 0.01}, "shortest_distance_to_its_periodic_images_ang": 10.2}, "parts_of_the_energy_eV": {"straining_the_slab": 0.0, "straining_the_adsorbate": 0.0, "joining_the_two_in_those_shapes": -0.28}, "rVV10's_term_within_the_whole_eV": -0.16, "bader_charges_e": {"net_on_the_adsorbate's_atoms": 0.03}, "dipole_of_the_free_adsorbate_debye": 1.91, "shift_of_the_vacuum_level_on_adsorption_eV": -0.33, "vibrations": {"about": "Harmonic and unscaled. The slab is fixed. Modes against the surface are rough, and those under 100 cm⁻¹ aren't listed.", "free_per_cm": [3555, 3549, 3451, 3439, 1686, 1671, 1332, 1302, 1119, 990, 799, 427], "adsorbed_per_cm": [3547, 3521, 3437, 3431, 1679, 1661, 1323, 1297, 1119, 977, 797, 404, 114], "change_of_zero_point_energy_on_adsorption_eV": 0.02}, "structure": {"about": "In Å, from the slab's nearest atom, with z along the outward normal.", "cell_ang": [[12.693, 0.0, 0.0], [-6.346, 10.992, 0.0], [0.0, 0.0, 20.0]], "adsorbate": ["N 0.02 -3.64 2.66", "N -0.12 -2.29 3.13", "H 0.96 -3.99 2.78", "H -0.61 -4.22 3.20", "H 0.10 -1.68 2.35", "H 0.54 -2.08 3.87"], "nearest_atoms_of_the_slab": ["S 0.00 0.00 0.00", "S 1.59 -2.75 0.00", "S -1.59 -2.75 0.00", "S 0.00 -5.50 0.00", "S 3.17 -5.50 0.00", "Mo 0.00 -1.84 -1.55", "S 3.17 0.00 0.00", "S -3.17 -5.50 0.00", "S -3.17 0.00 0.00", "Mo 1.59 -4.58 -1.55"]}}, "orbital_levels_from_the_vacuum_eV": {"about": "A thin slab's edges differ from a thick crystal's, and may be those of either face. An empty level within 1.2 eV of the vacuum is left out.", "r²SCAN+rVV10": {"clean_slab_over_the_whole_zone": {"highest_filled": -6.16, "lowest_empty": -4.4}, "free_adsorbate": {"highest_filled": -6.03}, "clean_slab_on_the_mesh": {"highest_filled": -6.19, "lowest_empty": -4.34}, "with_the_adsorbate_on_the_mesh": {"highest_filled": -5.82, "lowest_empty": -4.01, "shares_of_those_on_the_adsorbate": [0.09, 0.0]}}, "HSE06": {"clean_slab_over_the_whole_zone": {"highest_filled": -6.38, "lowest_empty": -4.23}, "free_adsorbate": {"highest_filled": -6.9}, "clean_slab_on_the_mesh": {"highest_filled": -6.44, "lowest_empty": -4.16}, "with_the_adsorbate_on_the_mesh": {"highest_filled": -6.13, "lowest_empty": -3.86, "shares_of_those_on_the_adsorbate": [0.01, 0.0]}}}, "runs_below": "They are those on the slab with its adsorbate, and any that ran out of memory. The references' had like inputs, and are left out with their warnings. The first steps were stopped after six on purpose, which the DFT code can call a failure.", "run_times": ["search for poses with the learned potential PET-MAD-S 1.6.0 and D3 (54 atoms): 556 s on 16 vCPUs (AMD EPYC).", "r²SCAN+rVV10 first steps from several poses in the DFT code, 3 runs (54 atoms): 204 to 480 s each on 8 vCPUs (AMD EPYC).", "r²SCAN+rVV10 relaxation, 4 runs (54 atoms): 55 to 382 s each on 8 vCPUs (AMD EPYC).", "r²SCAN+rVV10 forces at displaced structures, for vibrations, in the DFT code (54 atoms): 1,243 s on 8 vCPUs (AMD EPYC).", "r²SCAN+rVV10 single point, 2 runs (54 atoms): 581 to 595 s each on 8 vCPUs (AMD EPYC).", "rev-vdW-DF2 and RPBE single points (54 atoms): 67 s on 8 vCPUs (AMD EPYC).", "HSE06 single point (54 atoms): 17 s on one H200.", "ωB97M-V single point (54 atoms): 31 s on one H200."]}